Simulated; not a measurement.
{"formula": "Zr8FeGa2", "space_group": "C2/m", "property": "magnetocrystalline anisotropy and orbital moments", "method": {"name": "r²SCAN with spin–orbit coupling, in the projected form, by second variation, summed by tetrahedra", "program": "dft", "known_error": "On 20 ferromagnetic metals in our tests, given their measured structures and orders, it had the measured easy direction for 16 and the anisotropy constant within a factor of two for 10, but another order can reverse its sign. r²SCAN has no unique form for spins that can tilt. On 60 random magnets with small cells, in the DFT code but with smearing, older PAW data and coarser k-meshes, the spin–orbit part in its multicollinear form, which we trust less, differed from the projected form's by a median of 21%, and had the other sign for 6. In the projected form, second variation came within 10% of self-consistent runs for 56 of the 58 of those that had both."}, "notes": ["The anisotropy is for 0 K, and includes the dipolar energy. We haven't tested the orbital moments against measurements.", "An element's sites are numbered as they come in the structure.", "The remaining notes are on the crystal's structure and ground state.", "r²SCAN puts the magnetic metals Cr, Fe and Co too low in energy beside many of their compounds, so one that has been made can seem unstable, most of all where that element is among its competing phases."], "caution": "The crystal's structure or ground state is in some doubt; see the notes after the results.", "structure": {"cell": {"a": 16.89, "b": 4.273, "c": 6.364, "beta": 97.65}, "sites": [["Zr", "4i", 0.0974, 0, 0.5195], ["Zr", "4i", 0.1443, 0, 0.0299], ["Zr", "4i", 0.2828, 0, 0.6577], ["Zr", "4i", 0.4957, 0, 0.2326], ["Fe", "2a", 0, 0, 0], ["Ga", "4i", 0.3186, 0, 0.2247]], "relaxed_in": "r²SCAN", "starting_structure": "a calculated one from the Alexandria database"}, "values": {"anisotropy_constant_MJ_per_m3": 0.0068, "anisotropy_energy_meV_per_magnetic_atom": 0.0097, "easy_axis": "[1 0 0.04]", "hard_axis": "b", "direction_is_clear_of_the_k_point_error": true, "orbital_moments_μB": {"spins along [1 0 0.04]": {"Zr2": 0.0, "Zr4": -0.005, "Fe": 0.015}, "spins along [0.04 0 1]": {"Zr2": -0.002, "Zr4": -0.003, "Fe": 0.01}}}, "ground_state": {"method": "r²SCAN", "program": "dft", "energy_above_hull_meV_per_atom": 125, "magnetic_order": "ferrimagnetic", "kind_of_order_is_decided_in_this_method": false}, "notes_on_the_results": {"notes": ["Spin–orbit coupling is added to the collinear state by second variation. In r²SCAN the spin moments within atomic spheres are Zr4 −0.10, Fe 0.57 μB.", "The easiest direction is [1 0 0.04]. Spins along [0.04 0 1] cost 0.0097 meV per magnetic atom more, and along b, the hardest, 0.0150. The barrier between the first two is K = 0.0068 MJ/m³, to within about 0.0013 from the k-points and how they are summed.", "In meV per magnetic atom, the energy along [0.04 0 1] less that along [1 0 0.04] is made of +0.0126 from spin–orbit coupling in second variation with smearing, −0.0027 from removing the smearing and −0.0001 from the dipolar fields between the atoms (without a sample's shape). Half the change in each element's spin–orbit energy is Zr +0.0105, Fe +0.0024, Ga +0.0000. That splits what two elements cause together equally between them, and would add up to the first part if second order were exact.", "Orbital moments are means over a site's atoms, projected on orthogonalised (Löwdin) atomic orbitals, in second variation, and positive where parallel to the atom's spin.", "The dipolar part is summed over the spin density of the run without spin–orbit coupling. It leaves out each atom's field on itself, taking an atom to be all the points that lie nearest to it. With touching spheres as the atoms, it would be −0.0002 meV per magnetic atom, in place of −0.0001.", "In its projected form, r²SCAN sees the spin density only along the direction that is being tested, so a tilt of the spins away from that direction has no exchange field.", "The moments in this calculation differ from the ground state's by up to 0.12 μB, so it may be in another electronic state, with another anisotropy.", "The finest k-mesh has 1,600 points. The directions' energies are summed on it by tetrahedra, which have no smearing but converge more slowly with the k-mesh. The density, the spin and orbital moments and the elements' shares have a Gaussian smearing of 0.1 eV. The PAW data and the cutoff, of 561 eV, are the defaults of the DFT code.", "The remaining notes are on the crystal's structure and ground state.", "The magnetic order is undecided, since the lowest states are too close to rank with confidence. DFT often gives a metal weak moments that the real one lacks, so this one's may not be real."]}, "run_times": {"this_property": ["r²SCAN single point (11 atoms, 200 k-points, spin-polarised): 85 s on 8 vCPUs (Intel Xeon).", "NumPy and SciPy, dipolar sum over the spin density: 9 s on 8 vCPUs (Intel Xeon).", "r²SCAN single point with force-theorem magnetic anisotropy, continued from the converged state (11 atoms, 200 k-points, 1,600-point k-mesh for the non-self-consistent bands, spin-polarised): 7.6 min on 8 vCPUs (Intel Xeon).", "Together these used 74 vCPU-minutes."]}}